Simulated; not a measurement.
{"formula": "HfTi3C2S2", "space_group": "P3m1", "property": "plasma frequency and Fermi velocity", "method": {"name": "r²SCAN", "program": "The DFT code and BoltzTraP2 26.3.1", "known_error": "In our tests on 28 metals, its plasma frequencies missed the measured ones by 13% in the median and were mostly too high, most of all in the magnets Fe and FeSn, at 1.7 and 2.6 times the measured."}, "notes": ["BoltzTraP2 interpolated the bands from 4437 irreducible k-points. The sums over the Fermi surface are at 300 K, without spin–orbit coupling. The plasma frequency is Drude's, unscreened. All electrons are taken to have one mean free path λ, which isn't calculated. Correlations that make electrons heavier are left out."], "structure": {"cell": {"a": 3.255, "c": 11.409}, "sites": [["Hf", "1a", 0, 0, 0], ["Ti", "1a", 0, 0, 0.3086], ["Ti", "1b", "1/3", "2/3", 0.5], ["Ti", "1b", "1/3", "2/3", 0.7947], ["C", "1c", "2/3", "1/3", 0.4037], ["C", "1c", "2/3", "1/3", 0.8913], ["S", "1a", 0, 0, 0.6476], ["S", "1b", "1/3", "2/3", 0.1594]], "relaxed_in": "r²SCAN", "starting_structure": "a calculated one from the Open Quantum Materials Database"}, "values": {"plasma_frequency_eV": 2.67, "rms_fermi_velocity_1e5_m_per_s": 4.34, "resistivity_times_mean_free_path_1e-16_ohm_m2": 32.7, "lowest_plasma_frequency_eV": 2.18, "highest_plasma_frequency_eV": 2.88, "resistivity_times_mean_free_path_along_best_axis_1e-16_ohm_m2": 28.1, "resistivity_times_mean_free_path_along_worst_axis_1e-16_ohm_m2": 48.5}, "ground_state": {"method": "r²SCAN", "program": "dft", "energy_above_hull_meV_per_atom": 15, "magnetic_order": "none"}, "notes_on_the_results": {"notes": ["The plasma frequency is 2.88 eV in the ab plane and 2.18 along c, with a root mean square of 2.67. On their own k-mesh, these sums have 0.19 states per eV and atom at the Fermi level.", "The resistivity times λ is 28.1 × 10⁻¹⁶ Ω m² in the ab plane and 48.5 along c, with a harmonic mean of 32.7."]}, "run_times": {"this_property": ["r²SCAN single point with band energies (8 atoms, 576 k-points, bands at 88 k-points): 15 s on 4 vCPUs (AMD EPYC).", "r²SCAN single point with band energies, 9 runs (8 atoms, 576 k-points): from 12 s (bands at 216 k-points) to 26 s (bands at 1,661 k-points) on 16 vCPUs (AMD EPYC), summing to 2.6 min.", "BoltzTraP2, band interpolation and Boltzmann transport, 4 runs (8 atoms, 5 bands): from 2 s (88 irreducible k-points) to 16 s (1,661 irreducible k-points) on 4 vCPUs (AMD EPYC), summing to 25 s.", "BoltzTraP2, band interpolation and Boltzmann transport (8 atoms, 5 bands, 4,437 irreducible k-points): 73 s on 32 vCPUs (Intel Xeon).", "Together these used 83 vCPU-minutes."]}}